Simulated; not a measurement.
{"formula": "Ba3SiO5", "space_group": "I4/mcm", "property": "Seebeck coefficient against doping and temperature", "of": {"carriers": "holes"}, "method": {"name": "Boltzmann equation at a constant relaxation time, on r²SCAN's bands with spin–orbit coupling", "program": "The DFT code and BoltzTraP2 26.3.1", "known_error": "In our only tests with gaps over 1 eV in r²SCAN, on three oxides and TiCoSb, whose gaps reach 2.2 eV, it fell short of all 14 measured coefficients, typically by a third."}, "notes": ["BoltzTraP2 interpolated the bands from 340 k-points that symmetry leaves distinct, and misses further points near the edges by about 1 meV.", "Each mass is that of one parabolic band with as many holes and the same conductivity or Seebeck coefficient.", "While one sign of carrier conducts, the coefficient depends on how the relaxation time changes with energy, and not on its length. The second set of values has scattering in proportion to the density of states, which in doped crystals missed measurements by more, nearly always falling short, and sometimes had the wrong sign.", "Doping only moves the Fermi level in the static crystal's bands, which is crude at 10²¹ per cm³. Phonon drag and polarons are left out, and whether the crystal can be so doped or so heated isn't calculated.", "The remaining notes are on the crystal's structure and ground state.", "The gap in r²SCAN is typically 20 to 30% too narrow, by our tests."], "caution": "Some of these results are doubtful; see the notes after them.", "structure": {"cell": {"a": 7.299, "c": 11.274}, "sites": [["Ba", "4a", 0, 0, 0.25], ["Ba", "8h", 0.1825, 0.6825, 0], ["Si", "4b", 0, 0.5, 0.25], ["O", "4c", 0, 0, 0], ["O", "16l", 0.1272, 0.6272, 0.3373]], "relaxed_in": "r²SCAN", "starting_structure": "a measured one from the Crystallography Open Database"}, "values": {"net_doping_per_cm3": [1e+18, 1e+19, 1e+20, 1e+21], "seebeck_coefficient_microvolt_per_K": {"300 K": [719, 521, 328, 153], "600 K": [798, 600, 402, 205], "900 K": [828, 630, 431, 232]}, "seebeck_coefficient_with_scattering_by_density_of_states_microvolt_per_K": {"300 K": [616, 420, 238, 123], "600 K": [763, 565, 370, 195], "900 K": [814, 616, 418, 226]}, "seebeck_coefficient_by_axis_microvolt_per_K": {"a": {"300 K": [719, 522, 328, 153], "600 K": [796, 598, 400, 202], "900 K": [822, 624, 425, 225]}, "c": {"300 K": [627, 432, 245, 152], "600 K": [994, 798, 606, 444], "900 K": [1051, 853, 654, 448]}}, "conductivity_over_relaxation_time_1e18_per_ohm_m_s": {"300 K": [0.017, 0.17, 1.7, 18], "600 K": [0.018, 0.18, 1.8, 18], "900 K": [0.017, 0.17, 1.7, 17]}, "conductivity_over_relaxation_time_by_axis_1e18_per_ohm_m_s": {"a": {"300 K": [0.026, 0.26, 2.6, 27], "600 K": [0.026, 0.26, 2.6, 26], "900 K": [0.025, 0.25, 2.5, 25]}, "c": {"300 K": [0.00038, 0.0037, 0.033, 0.2], "600 K": [0.00047, 0.0047, 0.048, 0.56], "900 K": [0.0014, 0.014, 0.14, 1.6]}}, "fermi_level_below_the_valence_band_top_eV": {"300 K": [-0.14, -0.08, -0.01, 0.07], "600 K": [-0.34, -0.22, -0.1, 0.04], "900 K": [-0.56, -0.38, -0.2, -0.01]}, "conductivity_mass_in_electron_masses": {"300 K": [1.6, 1.6, 1.6, 1.6], "600 K": [1.6, 1.6, 1.6, 1.6], "900 K": [1.7, 1.7, 1.7, 1.7]}, "seebeck_mass_in_electron_masses": {"300 K": [5.7, 5.7, 5.9, 6.3], "600 K": [5.3, 5.3, 5.3, 5.0], "900 K": [4.5, 4.5, 4.4, 4.2]}, "highest_power_factor_over_relaxation_time_1e10_W_per_m_K2_s": {"300 K": 41, "600 K": 74, "900 K": 91}, "doping_at_that_power_factor_per_cm3": {"300 K": 1e+21, "600 K": 1e+21, "900 K": 1e+21}, "seebeck_coefficient_at_that_power_factor_microvolt_per_K": {"300 K": 153, "600 K": 205, "900 K": 232}, "gap_of_these_bands_eV": 3.98}, "ground_state": {"method": "r²SCAN", "program": "dft", "energy_above_hull_meV_per_atom": 0, "magnetic_order": "none"}, "notes_on_the_results": {"notes": ["The bands have a gap of 3.98 eV, against a gap of 4.01 eV without spin–orbit coupling.", "Within 0.3 eV of their top, the valence bands have maxima at Γ (one valley), at Γ (one valley, 0.05 eV lower), at Γ (one valley, 0.25 eV lower) and at a point near k = (0.49, 0.01, 0) (4 valleys, 0.29 eV lower). Here k is in the reciprocal axes of the conventional cell. Valleys with a barrier of under 15 meV between them count as one.", "The values without an axis are for grains of all orientations side by side. It can conduct under 5% as well along c as it does at best, so the coefficient there is of little use.", "The highest power factor is sought among the dopings of 10¹⁷ to 10²¹ per cm³ that give the coefficient the carriers' own sign, and leave the Fermi level within 0.5 eV of the gap. At 300, 600 and 900 K it is still rising at one of those limits."]}, "run_times": {"this_property": ["r²SCAN+SOC single point with band energies, 3 runs (18 atoms, 32 k-points): from 26 s (bands at 18 k-points) to 3.6 min (bands at 244 k-points) on 16 vCPUs (AMD EPYC), summing to 5.9 min.", "BoltzTraP2, band interpolation and Boltzmann transport (18 atoms, 15 bands, 340 irreducible k-points): 5 s on 4 vCPUs (Intel Xeon).", "BoltzTraP2, band interpolation and search for valleys (18 atoms, 15 bands, 340 irreducible k-points): 2 s on 4 vCPUs (Intel Xeon).", "Together these used 95 vCPU-minutes."]}}